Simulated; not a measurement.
{"formula": "Ag2Ga2Se3S", "space_group": "C2", "property": "point defect", "of": {"defect": "F on S's site"}, "method": {"name": "r²SCAN supercell at one k-point, searched from several starting structures in PBEsol, corrected for its size, and set against HSE06's band edges", "program": "VASP 6.6.1, with our DFT code for the band edges and the permittivity, and pydefect 0.10.1 for the correction", "known_error": "Twenty donors' levels were 0.15 eV from measured ones on average, but the seven deeper than 0.1 eV were 0.4 off and the worst 1.4; formation energies were 0.5 eV off for Schottky and Frenkel pairs, nearly all in halides, and a like calculation of neutral oxygen vacancies was 0.8 eV off."}, "notes": ["Charges from +1 to −1 were calculated, in a supercell of 48 atoms whose images lie 10.9 Å apart. There, at one mean-value k-point, away from Γ, VASP relaxed nine defect structures with PBEsol, and then, with r²SCAN, the best at each charge that the defect held. A relaxation stops, often at its first step in the second functional, once it is predicted to gain under 4 meV more in the first or 8 meV in the second, and that gain is counted. One that runs out of steps may have up to 50 meV left. The size correction (after Kumagai and Oba) uses a static permittivity of 10.1 to 10.4 by axis.", "F₂ is taken as no richer than at 1000 K and 1 bar, and all else is at 0 K.", "Only the nearest neighbours are listed, so longer bonds may be left out.", "The remaining notes are on the crystal's structure and ground state.", "r²SCAN puts Cu's and Ag's filled d levels too high, so such a compound's gap is typically 0.6 to 1.1 eV too narrow, and can close."], "values": {"host_band_gap_eV": 1.64, "stable_charges": [1, -1], "transition_levels": [{"charges": "+1/-1", "above_valence_band_eV": 1.25, "below_conduction_band_eV": 0.4}], "formation_energy_with_fermi_level_at_valence_band_top_eV": {"+1": 0.31, "0": 1.92, "-1": 2.8}, "formation_energy_with_fermi_level_in_mid_gap_eV": 1.13, "growth_for_these_energies": {"favours_the_defect": "most", "chemical_potentials_from_elements_at_0_K_eV": {"F": -3.67, "S": -0.96}, "in_equilibrium_with": ["elemental Ag", "solid AgGaSe₂ from the Materials Project", "solid GaF₃ from the Materials Project", "solid GaSe from the Materials Project"]}, "capture_of_a_carrier": {"charge_before": -1, "captures": "hole", "zero_phonon_line_eV": 0.88, "relaxation_energy_eV": 0.3, "mean_phonon_energy_meV": 18, "huang_rhys_factor": 17.1, "classical_barrier_to_nonradiative_capture_eV": 0.27, "emission_peak_if_radiative_eV": 0.58, "emission_width_at_300_K_eV": 0.3}}, "structure": {"cell": {"a": 12.29, "b": 6.011, "c": 5.883, "beta": 118.43}, "sites": [["Ag", "4c", 0.1139, 0, 0.8276], ["Ga", "4c", 0.1246, 0.4961, 0.3764], ["Se", "2a", 0, 0.7206, 0], ["Se", "4c", 0.2429, 0.2359, 0.2699], ["S", "2b", 0, 0.3002, 0.5]], "relaxed_in": "r²SCAN", "starting_structure": "a calculated one from the Materials Project"}, "ground_state": {"method": "r²SCAN", "program": "our DFT code", "energy_above_hull_meV_per_atom": 2, "magnetic_order": "none"}, "notes_on_the_results": {"notes": ["Aligned by the mean electrostatic potential, HSE06's valence-band top lies 0.39 eV below r²SCAN's, and its conduction-band bottom 0.21 eV above r²SCAN's, whose gap is 1.04 eV with the supercell's settings. Unless it is said below, a deep level stays put while those edges move, so its depth changes by that edge's shift.", "The level (+1/−1) takes more than one electron at once (negative U), and there the charge 0 lies 0.37 eV higher.", "At a charge of +1, it has 2 Ga at 1.99 Å, where S had 2 Ga at 2.31 Å and 2 Ag at 2.52 Å (of which 2 Ag are now 3.85 to 3.89 Å away), and lies 0.8 Å off the site, and 2 Ag atoms have moved 0.8 Å away from the defect's site. At a charge of −1, it has 2 Ga at 1.83 to 2.49 Å and 1 Ag at 2.68 Å, where S had 2 Ga at 2.31 Å and 2 Ag at 2.52 Å (of which 1 Ag is now 2.81 Å away), and lies 1.0 Å off the site, and one Ga atom has moved 0.9 Å towards the defect's site.", "These energies put the crystal 2 meV per atom above its competing phases of other formulas, which is within the functional's error, so it is taken as level with them, which narrows the chemical potentials' range or fixes them.", "At a charge of −1 the defect can capture a hole from the valence-band top, which frees 0.88 eV. The atoms then move, by 5.4 amu^½ Å in mass-weighted distance, and give 0.30 eV to phonons, so the emission peaks at 0.58 eV. Of that relaxation, 0.06 eV is the correction for the cell's size, mostly for the ions' polarisation beyond it. The motion and its forces are only those within the cell. By the forces that set off that motion, the phonons' mean energy is 18 meV, and so the Huang–Rhys factor is 17. That makes the band 0.17 eV wide at half its height in the cold, and 0.30 eV at 300 K. The two states' parabolas cross 0.27 eV up, which is the classical barrier to capture without light. Any error in HSE06's gap passes into these energies. This capture is at the level (0/−1), 0.88 eV above the valence-band top and 0.77 eV below the conduction-band bottom. That isn't among the levels above, since the state at a charge of 0 misses being stable by 0.37 eV where it comes nearest. In that state, with one unpaired electron and 38% of the atoms' spin on one Ga and one Se, it has 2 Ga at 1.88 to 2.41 Å and 1 Ag at 2.56 Å, where S had 2 Ga at 2.31 Å and 2 Ag at 2.52 Å (of which 1 Ag is now 2.74 Å away), and lies 0.8 Å off the site. Stiff modes rule the phonons' mean energy, so the Huang–Rhys factor is a lower bound. In our tests in GaN, this method's emission peaks were 0.15 to 0.9 eV too low."]}, "run_times": {"this_property": ["Our DFT code, r²SCAN single point (8 atoms, 60 k-points): 11 s on 4 vCPUs (AMD EPYC).", "Our DFT code, HSE06 single point with band energies (8 atoms, 75 k-points, bands at 1 k-point): 1.7 min on 16 vCPUs (AMD EPYC).", "Our DFT code, r²SCAN single point with band energies (8 atoms, 5×5×5 k-mesh, bands at 4 k-points): 20 s on 4 vCPUs (AMD EPYC).", "Our DFT code, r²SCAN DFPT Γ-point phonons, permittivity and Born charges with their ground state (8 atoms, 135 k-points, 594-point k-mesh for the density and further k-points of its own for the field's response): 5.2 min on 16 vCPUs (AMD EPYC).", "pydefect, finite-size charge corrections, 12 runs: 2 to 3 s each on 4 vCPUs (AMD EPYC), summing to 27 s.", "Its runs, timed or not, include those on the perfect crystal, and any on an element, but not those behind its hull of competing phases."]}}